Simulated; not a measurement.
{"formula": "LiInMo3O8", "space_group": "P3m1", "property": "effective masses", "method": {"name": "r²SCAN+U without spin–orbit coupling or phonons, as the bare bands' conductivity masses, averaged over each edge's carriers at 300 K", "program": "Our DFT code and BoltzTraP2 26.3.1"}, "notes": ["A carrier's mass is the harmonic mean over directions.", "The distance to the next band is the least at one k-point, among the states within 0.1 eV of the edge.", "Coordinates of k are in the reciprocal axes of the conventional cell.", "The remaining notes are on the crystal's structure and ground state.", "In r²SCAN+U, our DFT code puts Mo₂O₃, of which our lists have no measured sample, 0.2 eV per Mo below a mixture of Mo and MoO₂, with the metal at its fitted energy. VASP, whose U acts on other orbitals, puts it 0.1 eV above. So the energy of a reaction in which trivalent Mo changes its valence is unsure by a few tenths of an eV per Mo, which can bear on the energy above the hull.", "A U works against bonds between atoms of Mo or W, and favours moments in their place. There are such bonds in this crystal, whose energy above the hull may therefore be much too high, unless the competing phases have them too.", "In our tests on oxides, the gap in r²SCAN with a U missed measured ones by 0.5 eV on average, and was about as often too wide as too narrow."], "caution": "Some of these results are doubtful; see the notes after them.", "structure": {"cell": {"a": 5.746, "c": 5.012}, "sites": [["Li", "1a", 0, 0, 0], ["In", "1b", "1/3", "2/3", 0.0326], ["Mo", "3d", 0.8131, 0.1869, 0.5546], ["O", "1a", 0, 0, 0.3607], ["O", "1c", "2/3", "1/3", 0.8363], ["O", "3d", 0.1585, 0.8415, 0.7795], ["O", "3d", 0.5004, 0.4996, 0.3175]], "relaxed_in": "r²SCAN+U (U = 2.7 eV on Mo)", "starting_structure": "a calculated one from the Materials Project"}, "values": {"electron_mass_mₑ": 4.9, "electron_masses_by_direction_mₑ": {"in the ab plane": 4.2, "along c": 7.2}, "electron_density_of_states_mass_mₑ": 8.3, "effective_density_of_conduction_states_at_300_K_per_cm3": 6e+20, "conduction_bottom_at": "M", "distance_to_the_next_conduction_band_eV": 0.23, "hole_mass_mₑ": 4.6, "hole_masses_by_direction_mₑ": {"in the ab plane": 5.0, "along c": 3.9}, "hole_density_of_states_mass_mₑ": 12, "effective_density_of_valence_states_at_300_K_per_cm3": 1e+21, "valence_top_at": "near k = (0.36, 0, 0.04)", "distance_to_the_next_valence_band_eV": 0.0}, "ground_state": {"method": "r²SCAN+U", "program": "our DFT code", "energy_above_hull_meV_per_atom": 72, "magnetic_order": "none"}, "notes_on_the_results": {"notes": ["The valence band comes within 0.02 eV of its top at M too."], "on_the_method": {"known_error": "We have no test on bands as narrow as its electrons' and holes', whose masses depend strongly on the functional and the U, and whose real carriers often hop as small polarons."}}, "run_times": {"this_property": ["Our DFT code, r²SCAN+U single point with band energies, 3 runs (13 atoms, 384 k-points): from 11 s (bands at 1 k-point) to 25 s (bands at 52 k-points) on 4 vCPUs (AMD EPYC), summing to 56 s.", "Our DFT code, r²SCAN+U single point with band energies, 3 runs (13 atoms, 384 k-points): from 20 s (bands at 266 k-points) to 23 s (bands at 320 k-points) on 16 vCPUs (AMD EPYC), summing to 64 s.", "BoltzTraP2, band interpolation and Boltzmann transport (13 atoms, 6 bands, 300 irreducible k-points): 8 s on 4 vCPUs (AMD EPYC).", "Together these used 21 vCPU-minutes."]}}